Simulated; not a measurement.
{"formula": "AgV2(PO4)3", "space_group": "R-3c", "property": "a calculation that gave no result", "of": {"calculation": "magnetocrystalline anisotropy", "settings": {"functional": "r2SCAN", "self-consistent": false}}, "method": {"name": "magnetocrystalline anisotropy, for the crystal as relaxed in r²SCAN+U (U = 1 eV on V)", "program": "dft"}, "notes": ["The remaining notes are on the crystal's structure and ground state.", "r²SCAN+U can choose the wrong magnetic order, or give one to a crystal that really has none.", "A U can give moments to a compound with one d electron that really has none, as it does the metal SrVO₃, and VO₂, whose ions really pair."], "structure": {"cell": {"a": 8.458, "c": 21.813}, "sites": [["Ag", "6b", 0, 0, 0], ["V", "12c", 0, 0, 0.146], ["P", "18e", 0.2863, 0, 0.25], ["O", "36f", 0.0281, 0.1914, 0.9099], ["O", "36f", 0.0287, 0.201, 0.1922]], "relaxed_in": "r²SCAN+U (U = 1 eV on V)", "starting_structure": "a guess, made by putting other elements into another crystal's structure, and relaxing or resizing it with learned potentials"}, "ground_state": {"method": "r²SCAN+U", "program": "dft", "energy_above_hull_meV_per_atom": 0, "magnetic_order": "antiferromagnetic"}, "notes_on_the_results": {"notes": ["The anisotropy is not settled, since the spins' response to spin–orbit coupling could not be solved in second variation. Self-consistent runs, which don't need that response, weren't made."]}, "run_times": {"this_calculation": ["r²SCAN single point with force-theorem magnetic anisotropy, stopped by an error (36 atoms, 3×3×3 k-mesh, spin-polarised): 32 s on 16 vCPUs (AMD EPYC).", "r²SCAN single point, 2 runs (36 atoms, spin-polarised): 18 s (3×3×3 k-mesh) and 25 s (50 k-points) on 16 vCPUs (AMD EPYC).", "pymatgen, Ewald sums of magnetic dipoles: 1 s on 4 vCPUs (AMD EPYC).", "Together these used 20 vCPU-minutes."]}}